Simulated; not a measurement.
{"material": "amorphous SiO₂/largely crystalline HfO₂ with an oxide layer of 50% Nb and 50% Sc, at 10.9×10¹⁴ cations/cm²", "family": "thinner and thicker dipole layers between amorphous silica and largely crystalline hafnia", "design": {"dopant": "Nb", "codopant": "Sc", "share": 50, "cations": 12}, "added_cations_1e14_per_cm2": {"Nb": 5.44, "Sc": 5.44}, "method": "Learned potentials made this structure. NEP89 quenched the two films, and PET-MAD relaxed them, and then, with every mass set to 25 u, melted the middle of the stack at 5000 K, held it at 3200 K for 4.5 ps, cooled it to 1400 K in 9 ps and then to 100 K, and relaxed it. r²SCAN at 500 eV (PAW, Γ point, dipole correction) then relaxed it for up to 12 steps, towards 0.12 eV/Å. Atoms tagged 0 stayed where the potentials put them, and those tagged 2 moved as one body. The undoped stacks' and crystalline oxides' values were calculated beforehand in the DFT code, with the same PAW files. A threshold shift is the vacuum step of a blank, which is the same stack with a layer of HfO₂, less this stack's. The blank's layer has as many cations as this one. What HSE06 adds to the blank is taken from a blank with eight. No cell was tested for whether bonds still join the silica to the hafnia.", "check_against_measurements": "At this dose the method failed its check. With La, Al and Y, mean shifts from the blank were 0.37 V off, where predicting no shift gives 0.29, though the three came out in the measured order. From the stack with no layer, which wasn't the check's zero, they were 0.20 V off. The measured values were interpolated or scaled from other doses, and the other elements and quantities are unchecked at this one. No measured shift was compared for Nb. Measured with Sc alone, in other stacks: −0.05 V for a whole film of its oxide, with fixed charge taken out (Adachi et al., ECS Transactions 11(4), 157, 2007).", "limits": "There is no silicon channel, gate metal or fixed charge, and the layer was put at the interface by hand. The potentials have no explicit long-range electrostatics. PET-MAD's energies favour large dipoles more than r²SCAN's do, so it probably exaggerates differences between layers. The slab's free faces can set its gap. The melt's height is fixed by an assumed volume for each oxide, which the added thickness mostly repeats.", "note": "This is one small glass. Its step scatters from glass to glass by 0.6 to 1.2 V, depending on the layer, so only the mean of many is a prediction. A state's shares are as the DFT code divides it among the atoms, and another division would give other shares.", "zero_of_the_shifts": "The blank only adds HfO₂ to HfO₂, which should shift nothing, yet its vacuum step lies 0.41 ± 0.05 V from that of the stack with no layer, for an unknown cause. So the zero of these shifts is unsure by about that much, and those from the blank were mostly more negative than the measured ones. This layer's mean shift is negative from the blank and positive from the stack with no layer, so the calculation doesn't show which way it moves a threshold.", "threshold_shift_of_all_cells_V": {"mean": -0.199, "standard_error": 0.065, "cells": 128, "mean_from_the_stack_with_no_layer": 0.211}, "r2SCAN": {"vacuum_step_hafnia_less_silica_eV": -1.909, "slab_gap_eV": 3.638, "highest_filled_state_shares": {"O": 0.95, "Si": 0.02, "Hf": 0.0, "Sc": 0.03, "Nb": 0.01}, "lowest_empty_state_shares": {"O": 0.34, "Si": 0.0, "Hf": 0.03, "Sc": 0.05, "Nb": 0.58}, "threshold_shift_V": 0.223, "largest_force_left_eV_per_angstrom": 0.098, "dopants": {"Nb": {"effective_coordination_number": 4.7, "oxygen_bond_angstrom": 1.928, "share_of_its_oxygens_on_Si": 0.12, "share_of_its_oxygens_on_Hf": 0.38}, "Sc": {"effective_coordination_number": 5.32, "oxygen_bond_angstrom": 2.096, "share_of_its_oxygens_on_Si": 0.46, "share_of_its_oxygens_on_Hf": 0.15}}, "Si_O_Si_bridges": 42, "oxygens_on_one_Si": 12, "O_O_bonds": 0}, "structure_from_the_learned_potentials": {"cell_angstrom": [10.5, 10.5, 31.0], "elements": "O O O O O Si O Si O O O O Si O Si O Si O Si O O O O Si O Si Si Si O Si O O O Si O Si Si O Si Si O O Si O O Si O Si O O O O O O O Si Si O O O O Si O O O O O O Si O O Si O Hf O O O O Hf Hf O O Hf O O Hf O O Hf O Hf O O O O O Hf O Hf O O O O O O O Hf O O O Hf Hf Hf O O Hf O Hf Hf O O O Hf Hf Hf O O O O O O Hf Hf Hf O O Hf O O O O O O Hf O O Sc O Nb O O Sc O Sc O Sc O Nb O O Nb O Nb O O O O O O O Nb O O O Sc O O O Nb Sc", "tags": "000101110101011001100000000101101110000000101101110011000101111110111101122221211211221121212222121122221221211221121212221111222112111211111212111111111111111111111111111111111111", "positions_angstrom": [[1.98, 3.914, 8.125], [7.871, 2.614, 8.243], [5.545, 5.747, 6.747], [4.707, 8.024, 10.408], [4.013, 0.08, 6.167], [2.498, 2.103, 11.531], [3.481, 5.071, 10.585], [2.043, 5.061, 11.332], [9.98, 6.447, 5.366], [8.063, 2.344, 13.499], [4.756, 4.007, 8.515], [7.905, 0.062, 12.409], [0.583, 4.335, 8.855], [6.964, 9.252, 10.374], [4.035, 9.038, 11.488], [0.914, 9.46, 9.105], [7.845, 2.907, 6.628], [1.943, 3.583, 12.072], [1.975, 0.061, 9.676], [8.814, 4.104, 6.107], [8.344, 1.584, 5.793], [6.611, 7.559, 8.424], [1.002, 4.284, 5.712], [5.262, 9.753, 6.783], [1.362, 9.98, 6.591], [8.335, 0.04, 6.315], [10.143, 5.045, 6.206], [8.801, 1.382, 12.421], [5.351, 8.254, 6.16], [7.183, 4.914, 11.356], [10.286, 1.103, 13.026], [2.798, 0.661, 8.419], [7.576, 4.734, 13.017], [6.688, 9.668, 11.929], [2.429, 1.351, 12.954], [9.176, 7.733, 6.004], [5.084, 4.227, 6.946], [10.095, 8.07, 7.301], [2.203, 3.553, 6.537], [0.196, 9.522, 7.656], [6.27, 3.27, 6.378], [4.989, 9.603, 8.37], [2.773, 4.239, 16.561], [9.394, 0.018, 7.57], [8.726, 1.874, 10.853], [4.5, 3.885, 10.125], [2.123, 1.965, 6.232], [2.041, 7.626, 13.2], [6.551, 8.663, 13.211], [5.881, 4.02, 10.954], [6.756, 10.362, 6.654], [8.835, 9.25, 5.386], [0.096, 7.305, 19.891], [5.126, 10.195, 11.9], [10.26, 2.956, 9.028], [2.582, 0.539, 6.82], [6.294, 7.138, 6.877], [2.837, 9.769, 10.753], [7.734, 7.048, 6.196], [3.555, 8.246, 12.82], [8.319, 4.356, 10.314], [8.659, 3.804, 13.885], [6.86, 6.461, 11.514], [1.896, 7.501, 14.78], [1.465, 1.361, 10.505], [10.331, 5.324, 7.808], [3.834, 2.48, 10.665], [0.871, 5.122, 10.224], [8.738, 2.918, 9.62], [3.669, 5.373, 15.875], [3.7, 4.014, 6.129], [5.837, 8.602, 9.391], [5.002, 0.828, 14.994], [1.795, 7.25, 24.107], [5.292, 0.566, 25.634], [0.044, 0.88, 23.808], [5.292, 3.374, 25.572], [1.841, 7.57, 22.026], [8.796, 1.999, 24.102], [5.272, 0.857, 19.997], [0.222, 9.704, 15.675], [1.792, 0.567, 25.63], [3.634, 3.394, 21.536], [1.434, 10.022, 21.08], [5.296, 8.627, 25.581], [5.296, 7.251, 24.111], [5.303, 7.474, 21.847], [1.804, 2.521, 21.955], [3.546, 9.915, 25.206], [3.557, 10.041, 19.851], [0.046, 9.917, 25.204], [5.29, 2.138, 21.882], [3.544, 0.881, 23.814], [8.795, 5.814, 25.632], [5.29, 5.813, 25.634], [7.049, 8.659, 23.629], [1.821, 1.032, 19.673], [0.044, 6.133, 23.812], [8.631, 0.938, 20.016], [5.271, 4.648, 21.805], [1.793, 5.813, 25.628], [3.544, 6.134, 23.812], [1.791, 3.374, 25.567], [7.044, 6.134, 23.819], [7.041, 6.857, 17.39], [3.538, 3.403, 23.617], [0.042, 4.663, 25.197], [3.542, 2.115, 19.95], [0.044, 8.654, 23.626], [8.8, 4.641, 21.587], [10.425, 3.352, 21.516], [3.541, 4.664, 25.198], [5.293, 1.999, 24.105], [8.666, 2.157, 21.923], [5.432, 7.296, 15.119], [7.046, 9.917, 25.21], [10.466, 1.8, 20.209], [1.793, 1.998, 24.098], [7.135, 8.762, 21.399], [1.798, 8.625, 25.576], [8.793, 3.375, 25.571], [0.04, 3.405, 23.614], [1.836, 6.124, 19.41], [5.124, 6.021, 20.298], [0.088, 8.554, 21.49], [8.796, 7.44, 21.992], [7.043, 3.408, 23.619], [7.045, 0.884, 23.82], [8.796, 8.626, 25.584], [2.154, 7.604, 17.807], [6.971, 2.137, 19.91], [7.043, 4.664, 25.203], [7.01, 3.576, 21.458], [3.514, 8.78, 21.484], [8.301, 6.895, 14.798], [8.799, 0.568, 25.631], [8.876, 5.922, 20.003], [0.474, 4.825, 20.295], [6.931, 5.075, 20.045], [9.147, 8.039, 17.414], [9.089, 4.963, 18.234], [3.553, 8.657, 23.624], [1.801, 10.338, 18.035], [8.796, 7.253, 24.112], [1.012, 8.766, 12.717], [6.909, 9.52, 16.403], [0.024, 3.874, 16.985], [5.232, 8.307, 18.128], [8.497, 5.98, 16.372], [3.452, 7.51, 19.926], [3.712, 9.426, 16.238], [1.012, 2.755, 13.979], [1.898, 6.215, 12.411], [5.5, 9.3, 14.994], [5.398, 9.962, 21.496], [0.741, 7.792, 16.316], [3.703, 2.926, 16.784], [0.245, 0.732, 16.887], [10.417, 5.983, 16.346], [8.797, 4.202, 15.47], [3.79, 1.065, 16.292], [1.922, 4.778, 17.869], [3.532, 8.977, 18.107], [9.319, 0.368, 18.164], [6.547, 4.92, 16.01], [7.021, 10.061, 19.474], [0.989, 2.197, 17.994], [1.565, 3.865, 15.546], [4.74, 5.608, 18.376], [3.201, 5.076, 20.529], [5.294, 6.047, 16.617], [10.148, 2.08, 15.787], [10.127, 3.923, 13.279], [4.654, 0.576, 17.976], [6.775, 6.724, 13.552], [7.45, 7.568, 19.817], [8.913, 9.894, 21.259], [2.032, 1.023, 15.486], [7.484, 8.701, 17.925], [1.098, 10.327, 13.828]]}, "structure_after_r2SCAN": {"cell_angstrom": [10.5, 10.5, 31.0], "elements": "O O O O O Si O Si O O O O Si O Si O Si O Si O O O O Si O Si Si Si O Si O O O Si O Si Si O Si Si O O Si O O Si O Si O O O O O O O Si Si O O O O Si O O O O O O Si O O Si O Hf O O O O Hf Hf O O Hf O O Hf O O Hf O Hf O O O O O Hf O Hf O O O O O O O Hf O O O Hf Hf Hf O O Hf O Hf Hf O O O Hf Hf Hf O O O O O O Hf Hf Hf O O Hf O O O O O O Hf O O Sc O Nb O O Sc O Sc O Sc O Nb O O Nb O Nb O O O O O O O Nb O O O Sc O O O Nb Sc", "tags": "000101110101011001100000000101101110000000101101110011000101111110111101122221211211221121212222121122221221211221121212221111222112111211111212111111111111111111111111111111111111", "positions_angstrom": [[1.98, 3.914, 8.125], [7.871, 2.614, 8.243], [5.545, 5.747, 6.747], [4.711, 8.055, 10.41], [4.013, 0.08, 6.167], [2.495, 2.051, 11.459], [3.549, 5.007, 10.61], [2.094, 5.012, 11.314], [9.98, 6.447, 5.366], [8.007, 2.251, 13.432], [4.756, 4.007, 8.515], [7.977, -0.048, 12.368], [0.583, 4.335, 8.855], [6.975, 9.279, 10.296], [4.067, 9.103, 11.461], [0.914, 9.46, 9.105], [7.845, 2.907, 6.628], [1.968, 3.529, 12.033], [1.957, 0.073, 9.656], [8.814, 4.104, 6.107], [8.344, 1.584, 5.793], [6.611, 7.559, 8.424], [1.002, 4.284, 5.712], [5.262, 9.753, 6.783], [1.362, 9.98, 6.591], [8.335, 0.04, 6.315], [10.143, 5.045, 6.206], [8.787, 1.324, 12.351], [5.351, 8.254, 6.16], [7.153, 4.846, 11.226], [10.28, 1.043, 12.918], [2.798, 0.661, 8.419], [7.597, 4.66, 12.829], [6.756, 9.591, 11.867], [2.436, 1.249, 12.847], [9.176, 7.733, 6.004], [5.084, 4.227, 6.946], [10.095, 8.07, 7.301], [2.203, 3.553, 6.537], [0.196, 9.522, 7.656], [6.27, 3.27, 6.378], [4.989, 9.603, 8.37], [2.644, 4.275, 16.295], [9.394, 0.018, 7.57], [8.667, 1.866, 10.813], [4.522, 3.804, 10.101], [2.123, 1.965, 6.232], [1.997, 7.656, 13.02], [6.578, 8.513, 13.053], [5.927, 3.834, 10.884], [6.756, 10.362, 6.654], [8.835, 9.25, 5.386], [-0.086, 7.197, 19.479], [5.2, 10.185, 11.969], [10.26, 2.956, 9.028], [2.582, 0.539, 6.82], [6.294, 7.138, 6.877], [2.927, 9.886, 10.708], [7.734, 7.048, 6.196], [3.53, 8.346, 12.794], [8.331, 4.386, 10.202], [8.606, 3.728, 13.731], [6.671, 6.348, 11.392], [1.709, 7.754, 14.582], [1.406, 1.369, 10.455], [10.331, 5.324, 7.808], [3.821, 2.404, 10.588], [0.916, 5.115, 10.221], [8.737, 2.918, 9.591], [3.427, 5.459, 15.557], [3.7, 4.014, 6.129], [5.832, 8.601, 9.365], [4.892, 0.89, 14.708], [1.648, 6.995, 23.687], [5.146, 0.312, 25.214], [-0.102, 0.626, 23.388], [5.145, 3.119, 25.152], [1.683, 7.294, 21.568], [8.649, 1.745, 23.682], [5.136, 0.706, 19.65], [0.008, 9.732, 15.389], [1.646, 0.312, 25.21], [3.501, 3.251, 21.125], [1.366, 9.804, 20.781], [5.15, 8.372, 25.16], [5.149, 6.996, 23.691], [5.187, 7.254, 21.484], [1.679, 2.295, 21.517], [3.399, 9.661, 24.786], [3.415, 9.919, 19.472], [-0.1, 9.663, 24.784], [5.135, 1.932, 21.486], [3.398, 0.627, 23.394], [8.648, 5.56, 25.212], [5.143, 5.559, 25.214], [6.902, 8.404, 23.209], [1.704, 0.902, 19.372], [-0.102, 5.879, 23.392], [8.476, 0.743, 19.662], [5.161, 4.449, 21.39], [1.646, 5.559, 25.208], [3.398, 5.879, 23.392], [1.644, 3.12, 25.147], [6.897, 5.88, 23.399], [6.917, 6.734, 16.979], [3.391, 3.149, 23.197], [-0.105, 4.408, 24.776], [3.43, 1.991, 19.55], [-0.102, 8.4, 23.206], [8.657, 4.415, 21.23], [10.288, 3.158, 21.121], [3.394, 4.409, 24.778], [5.147, 1.745, 23.685], [8.511, 1.936, 21.535], [5.194, 7.399, 14.868], [6.899, 9.662, 24.79], [10.314, 1.562, 19.889], [1.647, 1.744, 23.678], [6.942, 8.55, 21.015], [1.651, 8.37, 25.156], [8.646, 3.121, 25.151], [-0.107, 3.15, 23.194], [1.706, 6.062, 19.164], [5.055, 5.852, 19.874], [-0.062, 8.387, 21.095], [8.656, 7.196, 21.565], [6.896, 3.153, 23.199], [6.898, 0.63, 23.4], [8.65, 8.372, 25.164], [2.022, 7.543, 17.522], [6.832, 1.953, 19.519], [6.896, 4.41, 24.783], [6.876, 3.368, 21.057], [3.347, 8.616, 21.083], [8.312, 6.863, 14.457], [8.653, 0.313, 25.211], [8.714, 5.781, 19.714], [0.363, 4.707, 20.025], [6.836, 4.845, 19.65], [8.967, 7.99, 17.076], [9.008, 4.906, 17.925], [3.406, 8.403, 23.204], [1.608, 10.214, 17.734], [8.649, 6.998, 23.692], [1.007, 8.726, 12.346], [6.73, 9.455, 16.029], [-0.079, 3.852, 16.777], [5.082, 8.202, 17.713], [8.477, 6.005, 16.037], [3.402, 7.369, 19.549], [3.541, 9.468, 15.89], [0.967, 2.639, 13.831], [2.002, 6.168, 12.402], [5.303, 9.35, 14.534], [5.23, 9.757, 21.123], [0.535, 7.864, 16.14], [3.617, 2.981, 16.458], [0.094, 0.722, 16.608], [10.375, 6.002, 16.09], [8.656, 4.182, 15.308], [3.69, 1.114, 16.005], [1.807, 4.747, 17.626], [3.384, 8.909, 17.704], [9.148, 0.282, 17.817], [6.287, 5.06, 15.16], [6.853, 9.882, 19.124], [0.898, 2.13, 17.764], [1.423, 3.855, 15.332], [4.723, 5.437, 17.948], [3.11, 4.941, 20.146], [5.142, 6.021, 16.175], [10.006, 2.109, 15.573], [10.074, 3.812, 13.13], [4.541, 0.527, 17.631], [6.615, 6.535, 13.433], [7.168, 7.342, 19.451], [8.761, 9.664, 20.867], [1.876, 1.034, 15.288], [7.24, 8.608, 17.528], [1.071, 10.185, 13.638]]}, "run_times": ["melt and quench of 2 cells with the learned potential PET-MAD, 64 runs (180 atoms): 2,268 to 5,567 s each on 4 vCPUs (AMD EPYC, Intel Xeon).", "r²SCAN relaxation, 128 runs (180 atoms): 93 to 1,139 s each on 16 vCPUs (AMD EPYC, Intel Xeon).", "HSE06 single point, 4 runs (180 atoms): 490 to 1,133 s each on 16 vCPUs (AMD EPYC, Intel Xeon)."]}